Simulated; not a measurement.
{"formula": "NiRuRhIr", "space_group": "R3m", "property": "band gap", "method": {"name": "HSE06, without phonons or spin–orbit coupling", "program": "dft", "known_error": "In our tests HSE06 closed several narrow gaps, of up to 0.3 eV, and an optical one of 0.75 eV. A zero can also be false where the real crystal has a lower symmetry."}, "notes": ["The remaining notes are on the crystal's structure and ground state.", "r²SCAN can give a metal moments that are too large, or that the real one lacks, and can choose the wrong order."], "caution": "The crystal's structure or ground state is in some doubt; see the notes after the results.", "values": {"band_gap_eV": 0.0}, "structure": {"cell": {"a": 2.683, "c": 25.356}, "sites": [["Ni", "3a", 0, 0, 0], ["Ru", "3a", 0, 0, 0.1661], ["Rh", "3a", 0, 0, 0.5844], ["Ir", "3a", 0, 0, 0.4146]], "relaxed_in": "r²SCAN", "starting_structure": "a calculated one from the Alexandria database"}, "ground_state": {"method": "r²SCAN", "program": "dft", "energy_above_hull_meV_per_atom": 68, "band_gap_eV": 0.0, "band_gap_with_spin_orbit_eV": 0.0, "magnetic_order": "antiferromagnetic", "kind_of_order_is_decided_in_this_method": false}, "notes_on_the_results": {"notes": ["The remaining notes are on the crystal's structure and ground state.", "The magnetic order is undecided, since the lowest states are too close to rank with confidence."]}, "run_times": {"this_property": ["HSE06 single point with band energies (8 atoms, 169 k-points, bands at 7 k-points, spin-polarised): 87 s on 16 vCPUs (AMD EPYC).", "HSE06 single point (8 atoms, 169 k-points, spin-polarised): 50 s on 16 vCPUs (AMD EPYC).", "Together these used 37 vCPU-minutes."]}}